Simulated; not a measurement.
{"material": "I4/mmm MoSi₂(110) on Fm-3m Co₂FeSi(111)", "family": "joints between two conductors", "design": {"substrate": "Co2FeSi", "film": "MoSi2", "fit": 1}, "method": "One abrupt interface between two stoichiometric slabs in vacuum, at 0 K, with the film strained to the substrate. Indices are on the axes of each space group's standard setting. Each crystal was relaxed beforehand in r²SCAN+rVV10 in VASP. The learned potential PET-MAD ranked its faces and endings, and with D3 chose the arrangement, and but for magnetic metals and some other magnets set the film's thinning and inner displacements and each slab's far face, which DFT holds as they are. r²SCAN+rVV10 in our DFT code (PAW, 480 eV, dipole correction) relaxed up to 6 Å on each side of the interface, and the same atoms of each slab alone, for up to three pairs of endings. The values are those of the pair with the highest work of separation less the cost of its two cuts, which is the potential's less what the bare slabs gain in DFT.", "check_against_measurements": {"summary": "The works were compared with published values for 30 pairs. The 6 pairs of solid elements, whose values rest on estimated surface energies, were 0.27 J/m² off (root mean square), but the 24 of a metal on a carbide, nitride or boride, mostly measured as liquid drops and then raised by 28% (the median by which the solid metals' calculated surface energies exceed their liquids' measured surface tensions), were 1.3 J/m² too high on average, and their differences hardly beat predicting none (1.15 against 1.26 J/m²). The work functions of 41 faces, nearly all of elements, were 0.31 eV off, and 0.11 eV too low on average. Works between other compounds, and the distance, are unchecked. About a fifth of the library was added after this comparison: most of its magnets, ordered alloys and semimetals, every crystal of over 24 atoms, and those with Pr, Nd or a noble gas.", "properties": {"work of separation": {"bar": "missed, with an error in a change of 1.18 J/m², against a bar of 0.45 and 1.44 for predicting no change", "least_change_taken_as_resolved": "1.45 J/m²"}, "contact potential": {"bar": "missed, with an error in a change of 0.41 eV, against a bar of 0.30 and 0.82 for predicting no change", "least_change_taken_as_resolved": "0.45 eV"}}}, "warnings": ["r²SCAN often makes a magnetic metal's moments too large, as it may Co₂FeSi's.", "Nothing tests how far the two crystals would react in time, or whether this interface could be grown. Other faces, endings or oxygen contents can give very different values."], "substrate": {"formula": "Co2FeSi", "space_group": "Fm-3m", "lattice_lengths_A": [5.587, 5.587, 5.587], "face": "(111)", "cells_in_the_ending": 1, "outer_planes_before_relaxing": "Co, Fe at 0.8 Å, Co at 1.6 Å, Si at 2.4 Å", "on_the_relaxed_bare_face": "each element's outermost atom lies at a depth of 0.0 Å for Co, 0.8 Å for Fe and 2.3 Å for Si", "bare_work_function_eV": 4.65}, "film": {"formula": "MoSi2", "space_group": "I4/mmm", "lattice_lengths_A": [3.198, 3.198, 7.817], "face": "(110)", "cells_in_the_ending": 1, "outer_planes_before_relaxing": "MoSi₂, MoSi₂ at 2.3 Å", "on_the_relaxed_bare_face": "each element's outermost atom lies at a depth of 0.0 Å for Si and 0.1 Å for Mo", "note": "The lattice lengths are the unstrained crystal's, and the bare levels the strained film's.", "bare_work_function_eV": 4.17}, "fit": "3 cells of MoSi₂(110) on 4 of Co₂FeSi(111), with [3-3-1] along [10-1], in 54.1 Å² and 118 atoms; the film is strained by +1.1% and +0.9% in the plane and −0.2% along its normal", "values": {"work_of_separation_J_per_m2": 4.62, "shortest_distance_across_A": 2.23, "contact_potential_eV": -0.48}, "standard_errors": {}, "definitions": {"work_of_separation_J_per_m2": "The energy to part the interface into two relaxed slabs, with the film still strained.", "shortest_distance_across_A": "The shortest distance between an atom of the substrate and one of the film.", "contact_potential_eV": "The film's work function less the substrate's, on the bare faces that join."}, "search": ["the learned potential PET-MAD, with D3's dispersion, relaxed 30 placings of 3 pairs of endings, and has a work of separation of 4.58 J/m² for this one", "Co₂FeSi ends, before relaxing and in one cell of its face, in Co, Fe at 0.8 Å, Co at 1.6 Å, Si at 2.4 Å", "MoSi₂ ends, before relaxing and in one cell of its face, in MoSi₂, MoSi₂ at 2.3 Å", "the potential has no spin, and was given Ni in place of Co and Cr in place of Fe", "in the search, magnetic Co₂FeSi kept its bulk's structure throughout"], "other_endings": ["in the same DFT with Co₂FeSi ending in Fe, Co at 0.8 Å, Si at 1.6 Å, Co at 2.4 Å, which ranks 0.76 J/m² behind: contact potential +0.13 eV and work of separation 3.70 J/m², with a bare work function of 4.04 eV for Co₂FeSi and Si–Fe nearest across (its joined cell's furthest atom, of Mo, moved 0.32 Å)"], "bonding": "shortest distance across 2.23 Å (Si–Co, the film's atom first); contacts within 1.17 times their covalent radii and 0.7 Å of both atoms' shortest: Si–Co 11.1 per nm² at 2.23–2.27 Å, Mo–Co 14.8 per nm² at 2.25–3.05 Å, Mo–Fe 7.4 per nm² at 2.58–3.19 Å, Si–Fe 11.1 per nm² at 2.64–2.68 Å", "magnetism": ["bulk Co₂FeSi is ferromagnetic, with 1.5 µB on Co and 3.1 µB on Fe and 6.0 µB for each formula unit, which came lowest from 10 collinear starts in VASP's r²SCAN before it was relaxed, by 186 meV for each magnetic atom; longer and non-collinear orders weren't tried, and the real crystal's may differ", "in our DFT code's spheres, which differ from VASP's, its magnetic atoms nearest the interface have 2.8 to 2.9 µB on Fe and 1.0 to 1.5 µB on Co, against 3.0 µB on Fe and 1.9 µB on Co at the bare face; inside the slab they have 3.0 µB on Fe and 1.5 µB on Co", "with spins started as in the bulk, the joined cell has 87.1 µB, and its parts 91.0"], "moments_of_the_structures_atoms_bohr_magnetons": [-0.06, 1.16, 2.99, 1.39, -0.02, 1.48, 3.04, 1.48, -0.02, 1.43, 3.03, 1.38, -0.02, 1.53, 2.93, 1.1, -0.06, 1.17, 2.99, 1.39, -0.02, 1.48, 3.04, 1.47, -0.02, 1.44, 3.03, 1.37, -0.02, 1.44, 2.9, 1.0, -0.06, 1.17, 2.99, 1.39, -0.02, 1.48, 3.04, 1.47, -0.01, 1.44, 3.03, 1.42, -0.02, 1.44, 2.79, 1.0, -0.06, 1.17, 2.99, 1.39, -0.02, 1.48, 3.03, 1.47, -0.02, 1.4, 3.03, 1.38, -0.02, 1.43, 2.94, 1.48, 0.02, 0.0, 0.0, -0.0, -0.0, -0.0, -0.0, 0.0, 0.0, -0.0, -0.0, -0.0, 0.01, 0.0, 0.0, -0.09, -0.02, -0.02, 0.02, 0.0, 0.0, 0.0, -0.0, -0.0, 0.0, 0.0, 0.0, -0.0, -0.0, -0.0, 0.0, -0.0, -0.0, 0.04, -0.02, -0.02, 0.02, 0.0, 0.0, 0.0, -0.0, -0.0, -0.0, 0.0, 0.0, -0.01, -0.0, -0.0, 0.03, -0.0, -0.0, 0.21, -0.02, -0.02], "structure": {"cell_A": [[7.902, 0.0, 0.0], [-3.951, 6.843, 0.0], [0.0, 0.0, 38.4]], "symbols": "Si Co Fe Co Si Co Fe Co Si Co Fe Co Si Co Fe Co Si Co Fe Co Si Co Fe Co Si Co Fe Co Si Co Fe Co Si Co Fe Co Si Co Fe Co Si Co Fe Co Si Co Fe Co Si Co Fe Co Si Co Fe Co Si Co Fe Co Si Co Fe Co Mo Si Si Mo Si Si Mo Si Si Mo Si Si Mo Si Si Mo Si Si Mo Si Si Mo Si Si Mo Si Si Mo Si Si Mo Si Si Mo Si Si Mo Si Si Mo Si Si Mo Si Si Mo Si Si Mo Si Si Mo Si Si", "substrate_atoms": 64, "positions_from_the_learned_potential_A": [[1.98, 1.14, 6.67], [0.0, 2.28, 7.47], [0.0, 0.0, 8.28], [1.98, 1.14, 9.09], [0.0, 2.28, 9.89], [0.0, 0.0, 10.7], [1.98, 1.14, 11.51], [0.0, 2.28, 12.31], [0.0, 0.0, 13.12], [1.98, 1.14, 13.93], [0.0, 2.28, 14.73], [0.0, 0.0, 15.54], [1.98, 1.14, 16.35], [0.0, 2.28, 17.15], [0.0, 0.0, 17.96], [1.98, 1.14, 18.76], [-0.0, 4.56, 6.67], [-1.98, 5.7, 7.47], [-1.98, 3.42, 8.28], [-0.0, 4.56, 9.09], [-1.98, 5.7, 9.89], [-1.98, 3.42, 10.7], [0.0, 4.56, 11.51], [-1.98, 5.7, 12.31], [-1.98, 3.42, 13.12], [0.0, 4.56, 13.93], [-1.98, 5.7, 14.73], [-1.98, 3.42, 15.54], [0.0, 4.56, 16.35], [-1.98, 5.7, 17.15], [-1.98, 3.42, 17.96], [0.0, 4.56, 18.76], [5.93, 1.14, 6.67], [3.95, 2.28, 7.47], [3.95, 0.0, 8.28], [5.93, 1.14, 9.09], [3.95, 2.28, 9.89], [3.95, 0.0, 10.7], [5.93, 1.14, 11.51], [3.95, 2.28, 12.31], [3.95, 0.0, 13.12], [5.93, 1.14, 13.93], [3.95, 2.28, 14.73], [3.95, 0.0, 15.54], [5.93, 1.14, 16.35], [3.95, 2.28, 17.15], [3.95, 0.0, 17.96], [5.93, 1.14, 18.76], [3.95, 4.56, 6.67], [1.98, 5.7, 7.47], [1.98, 3.42, 8.28], [3.95, 4.56, 9.09], [1.98, 5.7, 9.89], [1.98, 3.42, 10.7], [3.95, 4.56, 11.51], [1.98, 5.7, 12.31], [1.98, 3.42, 13.12], [3.95, 4.56, 13.93], [1.98, 5.7, 14.73], [1.98, 3.42, 15.54], [3.95, 4.56, 16.35], [1.98, 5.7, 17.15], [1.98, 3.42, 17.96], [3.95, 4.56, 18.76], [1.96, 1.14, 31.64], [4.58, 5.69, 31.73], [3.28, 3.44, 31.73], [3.93, 0.0, 29.47], [2.6, 2.27, 29.51], [1.3, 0.02, 29.51], [1.95, 1.14, 27.25], [4.58, 5.69, 27.25], [3.27, 3.45, 27.26], [3.93, 0.0, 25.01], [2.59, 2.25, 25.04], [1.31, 0.04, 25.04], [1.95, 1.14, 22.77], [-3.29, 5.75, 22.9], [3.25, 3.39, 22.9], [3.91, 0.02, 20.47], [2.66, 2.32, 20.55], [-2.67, 6.8, 20.54], [1.96, 5.71, 31.64], [0.63, 3.41, 31.73], [-0.67, 1.16, 31.73], [3.93, 4.57, 29.47], [2.6, 6.84, 29.51], [1.3, 4.58, 29.51], [1.95, 5.71, 27.25], [0.63, 3.41, 27.25], [7.22, 1.17, 27.26], [3.92, 4.57, 25.04], [2.6, 6.84, 25.0], [1.3, 4.58, 25.0], [1.93, 5.72, 22.77], [0.6, 3.4, 22.68], [-0.68, 1.19, 22.68], [3.93, 4.57, 20.89], [2.69, 6.79, 20.49], [1.39, 4.53, 20.49], [5.91, 3.43, 31.64], [4.58, 1.13, 31.73], [-0.67, 5.72, 31.73], [-0.02, 2.28, 29.47], [-1.35, 4.55, 29.51], [5.25, 2.3, 29.51], [5.9, 3.42, 27.25], [4.58, 1.13, 27.25], [-0.68, 5.73, 27.26], [-0.03, 2.28, 25.01], [-1.35, 4.55, 25.01], [5.25, 2.3, 25.01], [5.92, 3.41, 22.78], [4.59, 1.13, 22.72], [-0.66, 5.72, 22.72], [-0.0, 2.28, 20.42], [-1.45, 4.58, 20.45], [5.19, 2.38, 20.45]], "relaxed_positions_A": [[1.98, 1.14, 6.67], [0.0, 2.28, 7.47], [0.0, 0.0, 8.28], [1.98, 1.14, 9.09], [0.0, 2.28, 9.89], [0.0, 0.0, 10.7], [1.98, 1.14, 11.51], [0.0, 2.28, 12.31], [0.0, 0.0, 13.12], [1.97, 1.14, 13.91], [-0.0, 2.28, 14.77], [-0.0, 0.02, 15.54], [1.97, 1.14, 16.32], [-0.0, 2.28, 17.22], [-0.0, -0.0, 18.06], [2.02, 1.12, 18.58], [0.0, 4.56, 6.67], [-1.98, 5.7, 7.47], [-1.98, 3.42, 8.28], [0.0, 4.56, 9.09], [-1.98, 5.7, 9.89], [-1.98, 3.42, 10.7], [0.0, 4.56, 11.51], [-1.98, 5.7, 12.31], [-1.98, 3.42, 13.12], [0.0, 4.56, 13.92], [-1.97, 5.7, 14.74], [-1.96, 3.41, 15.53], [-0.0, 4.55, 16.36], [-1.99, 5.69, 17.09], [-1.97, 3.42, 18.05], [-0.01, 4.63, 18.64], [5.93, 1.14, 6.67], [3.95, 2.28, 7.47], [3.95, 0.0, 8.28], [5.93, 1.14, 9.09], [3.95, 2.28, 9.89], [3.95, 0.0, 10.7], [5.93, 1.14, 11.51], [3.95, 2.28, 12.31], [3.95, 0.0, 13.12], [5.93, 1.14, 13.92], [3.95, 2.28, 14.74], [3.95, -0.0, 15.47], [5.93, 1.15, 16.36], [3.95, 2.29, 17.09], [3.95, 0.0, 17.85], [5.86, 1.12, 18.65], [3.95, 4.56, 6.67], [1.98, 5.7, 7.47], [1.98, 3.42, 8.28], [3.95, 4.56, 9.09], [1.98, 5.7, 9.89], [1.98, 3.42, 10.7], [3.95, 4.56, 11.51], [1.98, 5.7, 12.31], [1.98, 3.42, 13.12], [3.95, 4.56, 13.88], [1.98, 5.7, 14.74], [1.96, 3.41, 15.54], [3.95, 4.56, 16.19], [1.98, 5.7, 17.09], [1.97, 3.42, 18.07], [3.96, 4.56, 18.38], [1.96, 1.15, 31.54], [4.58, 5.69, 31.63], [3.29, 3.45, 31.63], [3.93, 0.01, 29.37], [2.61, 2.28, 29.41], [1.3, 0.02, 29.41], [1.95, 1.15, 27.15], [4.58, 5.7, 27.15], [3.28, 3.45, 27.15], [3.92, 0.01, 24.9], [2.6, 2.27, 24.91], [1.3, 0.03, 24.91], [1.94, 1.16, 22.66], [-3.31, 5.73, 22.72], [3.26, 3.42, 22.72], [3.89, 0.03, 20.44], [2.65, 2.3, 20.4], [-2.65, 6.81, 20.4], [1.96, 5.71, 31.54], [0.63, 3.41, 31.63], [-0.66, 1.17, 31.63], [3.93, 4.57, 29.37], [2.61, 6.84, 29.41], [1.3, 4.59, 29.41], [1.95, 5.71, 27.15], [0.63, 3.41, 27.15], [7.23, 1.17, 27.15], [3.93, 4.57, 24.92], [2.6, 6.85, 24.88], [1.3, 4.58, 24.88], [1.94, 5.72, 22.66], [0.62, 3.41, 22.57], [-0.67, 1.18, 22.57], [3.93, 4.57, 20.62], [2.67, 6.79, 20.38], [1.38, 4.55, 20.38], [5.91, 3.43, 31.54], [4.58, 1.13, 31.63], [-0.66, 5.73, 31.63], [-0.02, 2.29, 29.37], [-1.34, 4.56, 29.41], [5.26, 2.31, 29.41], [5.9, 3.43, 27.15], [4.58, 1.13, 27.15], [-0.68, 5.73, 27.15], [-0.02, 2.29, 24.9], [-1.34, 4.56, 24.89], [5.26, 2.3, 24.89], [5.93, 3.42, 22.64], [4.59, 1.14, 22.62], [-0.67, 5.72, 22.62], [0.02, 2.27, 20.26], [-1.45, 4.62, 20.36], [5.15, 2.36, 20.36]], "largest_force_eV_per_A": 0.046}, "run_times": ["structure search with the learned potential PET-MAD and D3 (118 atoms): 141 s on 16 vCPUs (AMD EPYC).", "r²SCAN+rVV10 relaxation of a slab in our DFT code, 5 runs (54 to 118 atoms): 59 to 1,059 s each on 16 vCPUs (AMD EPYC, Intel Xeon).", "r²SCAN+rVV10 single point of a slab in our DFT code (118 atoms): 1,674 s on 60 vCPUs (Intel Xeon).", "r²SCAN+rVV10 single point of a slab in our DFT code, 3 runs (54 to 64 atoms): 190 to 254 s each on 16 vCPUs (AMD EPYC).", "r²SCAN+rVV10 single point of a slab in our DFT code (118 atoms): 478 s on 60 vCPUs (AMD EPYC)."]}